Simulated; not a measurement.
{"formula": "ZrIn5", "space_group": "Cm", "property": "Bader charges", "method": {"name": "r²SCAN, with Bader's analysis of the density", "program": "our DFT code", "known_error": "In our tests on over 100 crystals, our DFT code's and VASP's mean charges of an element differed by 0.01 e in the median, and by about 0.3 e at most, in perchlorates, where our DFT code's match a calculation with all the electrons."}, "notes": ["Sites are numbered by element in the order of the structure's list, and are given only where an element's atoms differ by 0.05 e or more.", "A Bader charge is not an oxidation state: in a salt it's usually smaller, and in an alloy it also counts how the atoms share the space.", "Our own script averages the atoms' charges, and gives any maximum of the density on a bond between two like atoms of a non-metal or metalloid to those atoms.", "Electrons between the atoms, as in an electride, count as an atom's unless the density has a maximum there."], "structure": {"cell": {"a": 11.862, "b": 3.29, "c": 8.13, "beta": 113.91}, "sites": [["Zr", "2a", 0, 0, 0], ["In", "2a", 0.0157, 0, 0.6213], ["In", "2a", 0.302, 0, 0.6974], ["In", "2a", 0.4244, 0, 0.2722], ["In", "2a", 0.6976, 0, 0.3399], ["In", "2a", 0.7183, 0, 0.9658]], "relaxed_in": "r²SCAN", "starting_structure": "a calculated one from the Alexandria database"}, "values": {"mean_charges_e": {"Zr": 1.0, "In": -0.2}, "charges_of_unlike_sites_e": {"In1": -0.07, "In2": -0.21, "In3": -0.27, "In4": -0.15, "In5": -0.31}, "mean_basin_volumes_Å3": {"Zr": 18.9, "In": 25.2}}, "ground_state": {"method": "r²SCAN", "program": "our DFT code", "energy_above_hull_meV_per_atom": 119, "magnetic_order": "none"}, "run_times": {"this_property": ["Our DFT code, r²SCAN single point with Bader charges (6 atoms, 735 k-points): 25 s on 16 vCPUs (Intel Xeon)."]}}